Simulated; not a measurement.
{"formula": "Fe5NiIr4", "space_group": "P4/mmm", "property": "plasma frequency and Fermi velocity", "method": {"name": "r²SCAN", "program": "The DFT code and BoltzTraP2 26.3.1", "known_error": "In our tests on 28 metals, its plasma frequencies missed the measured ones by 13% in the median and were mostly too high, most of all in the magnets Fe and FeSn, at 1.7 and 2.6 times the measured."}, "notes": ["BoltzTraP2 interpolated the bands from 981 irreducible k-points. The sums over the Fermi surface are at 300 K, without spin–orbit coupling, averaged over magnetic domains. The plasma frequency is Drude's, unscreened. All electrons are taken to have one mean free path λ, which isn't calculated. Correlations that make electrons heavier are left out.", "These are the figures of the magnetic order that is given, and can change much with that order.", "The remaining notes are on the crystal's structure and ground state.", "r²SCAN puts the magnetic metals Cr, Fe and Co too low in energy beside many of their compounds, so one that has been made can seem unstable, most of all where that element is among its competing phases.", "r²SCAN can give a metal moments that are too large, or that the real one lacks, and can choose the wrong order."], "caution": "The crystal's structure or ground state is in some doubt; see the notes after the results.", "structure": {"cell": {"a": 2.829, "c": 16.244}, "sites": [["Fe", "1a", 0, 0, 0], ["Fe", "2g", 0, 0, 0.2056], ["Fe", "2g", 0, 0, 0.4094], ["Ni", "1d", 0.5, 0.5, 0.5], ["Ir", "2h", 0.5, 0.5, 0.1031], ["Ir", "2h", 0.5, 0.5, 0.3098]], "relaxed_in": "r²SCAN", "starting_structure": "a calculated one from the Alexandria database"}, "values": {"plasma_frequency_eV": 3.53, "rms_fermi_velocity_1e5_m_per_s": 4.09, "resistivity_times_mean_free_path_1e-16_ohm_m2": 17.4, "lowest_plasma_frequency_eV": 3.36, "highest_plasma_frequency_eV": 3.62, "resistivity_times_mean_free_path_along_best_axis_1e-16_ohm_m2": 16.8, "resistivity_times_mean_free_path_along_worst_axis_1e-16_ohm_m2": 18.8}, "ground_state": {"method": "r²SCAN", "program": "dft", "energy_above_hull_meV_per_atom": 32, "magnetic_order": "antiferromagnetic"}, "notes_on_the_results": {"notes": ["The plasma frequency is 3.62 eV in the ab plane and 3.36 along c, with a root mean square of 3.53. On their own k-mesh, these sums have 0.37 states per eV and atom at the Fermi level.", "The resistivity times λ is 16.8 × 10⁻¹⁶ Ω m² in the ab plane and 18.8 along c, with a harmonic mean of 17.4.", "The remaining notes are on the crystal's structure and ground state.", "In its magnetic order, a distortion strains the crystal by up to 0.7%, which is averaged out in the structure that is given."]}, "run_times": {"this_property": ["r²SCAN single point with band energies, 14 runs (20 atoms, 364 k-points, spin-polarised): from 48 s (bands at 192 k-points) to 3.0 min (bands at 246 k-points) on 16 vCPUs, summing to 22 min.", "BoltzTraP2, band interpolation and Boltzmann transport, 4 runs (20 atoms, 38 bands): from 6 s (66 irreducible k-points) to 15 s (981 irreducible k-points) on 4 vCPUs (AMD EPYC), summing to 35 s.", "Together these used 6.0 vCPU-hours."]}}